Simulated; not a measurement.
{"formula": "Mg2TiRh5B2", "space_group": "P4/mbm", "property": "surface energy and work function", "of": {"face": "(1 0 0)", "terminations": ["Mg, with Rh at 0.38 Å beneath it as cut", "B, with Rh at 0.49 Å beneath it as cut"]}, "method": {"name": "r²SCAN on a slab", "program": "dft", "known_error": "In our r²SCAN tests, work functions were 0.2 eV too low on average and up to 0.7 (37 faces of 16 crystals), and five elements' mean surface energies within 21% of measurement; compounds' are untested."}, "notes": ["The surface stress is rough: in our test on one face of a metal, it went from 0.8 to 1.9 N/m with the mesh and the thickness.", "The cut breaks 21.8 Mg–Rh (2.76 to 2.93 Å), 14.5 Rh–Rh (2.75 to 3.02 Å), 10.9 Mg–B (2.66 to 2.86 Å), 7.3 Rh–B (2.16 Å) and 7.3 Ti–Rh (2.59 Å) bonds per nm², for the two new faces together.", "The slab's two sides differ, so its energy and stress are their means, and any pair of numbers is in the order of the terminations.", "The slab is bare and stoichiometric. A learned potential (PET-OMat) chose its cut and starting positions, from which r²SCAN relaxed it, with its middle held. A reconstruction may have been missed, and no other thickness was tried."], "structure": {"cell": {"a": 9.388, "c": 2.936}, "sites": [["Mg", "4g", 0.1764, 0.6764, 0], ["Ti", "2a", 0, 0, 0], ["Rh", "2c", 0, 0.5, 0.5], ["Rh", "8j", 0.071, 0.2163, 0.5], ["B", "4g", 0.3764, 0.8764, 0]], "relaxed_in": "r²SCAN", "starting_structure": "a calculated one from the Materials Cloud three-dimensional crystals database, as copied in the data set Massive Atomic Diversity", "slab": {"atoms": 40, "thickness_A": 18.8, "surface_cell": {"a": 2.94, "b": 9.39, "gamma": 90.0}}}, "values": {"mean_surface_energy_J_per_m2": 2.14, "work_function_eV": [4.15, 4.89], "mean_tensile_surface_stress_averaged_over_directions_N_per_m": 0.9, "outer_atoms_move_out_from_slab_middle_A": [{"Mg": -0.17}, {"B": -0.46}]}, "ground_state": {"method": "r²SCAN", "program": "dft", "energy_above_hull_meV_per_atom": 2, "magnetic_order": "none"}, "notes_on_the_results": {"notes": ["Another cut of this face gives 2.17 J/m²."]}, "run_times": {"this_property": ["The learned potential PET-OMat, first guess at the structure, which DFT may not use (20 atoms): 8 s on 4 vCPUs (AMD EPYC).", "The learned potential PET-OMat, screening and relaxations of candidate slabs, 3 runs (at most 112 atoms): from 59 s (1 face) to 3.1 min (9 faces) on 16 vCPUs (AMD EPYC), summing to 6.2 min.", "r²SCAN relaxation in a fixed cell, 7 runs (cell with vacuum): from 59 s (40 atoms, 39 k-points, 5 steps) to 5.8 min (60 atoms, 26 k-points, 5 steps) on 16 vCPUs (Intel Xeon), summing to 18 min.", "r²SCAN single point, 11 runs: from 28 s (20 atoms, 950 k-points) to 3.5 min (60 atoms, 57 k-points, cell with vacuum) on 16 vCPUs (Intel Xeon), summing to 19 min.", "Together these used 11 vCPU-hours.", "These runs were for 7 cuts of its faces together."]}}